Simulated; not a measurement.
{"formula": "CuCd2GaSe4", "space_group": "I-42m", "property": "Seebeck coefficient against doping and temperature", "of": {"carriers": "holes"}, "method": {"name": "Boltzmann equation at a constant relaxation time, on r²SCAN's bands with spin–orbit coupling and without rVV10", "program": "The DFT code and BoltzTraP2 26.3.1", "known_error": "In our tests on 18 doped crystals with gaps under 1 eV in r²SCAN, it missed 76 measured coefficients by 24 μV/K in the median, and nine in ten by under 100."}, "notes": ["BoltzTraP2 interpolated the bands from 107 k-points that symmetry leaves distinct, and misses further points near the edges by about 2 meV.", "The undoped values hang on the gap, and the coefficient above all on the assumption that electrons and holes have the same relaxation time. At 300 and 600 K they hold only for a perfect crystal, since a real one's defects can outnumber so few carriers. At 300 K the coefficient can be tens of μV/K off, since the sums count no state over 18 kT from the Fermi level.", "Each mass is that of one parabolic band with as many holes and the same conductivity or Seebeck coefficient. Those are of the holes alone, and count the undoped crystal's own among them.", "The values without an axis are for grains of all orientations side by side.", "While one sign of carrier conducts, the coefficient depends on how the relaxation time changes with energy, and not on its length. The second set of values has scattering in proportion to the density of states, which in doped crystals missed measurements by more, nearly always falling short, and sometimes had the wrong sign.", "Doping only moves the Fermi level in the static crystal's bands, which is crude at 10²¹ per cm³. Phonon drag and polarons are left out, and whether the crystal can be so doped or so heated isn't calculated.", "The remaining notes are on the crystal's structure and ground state.", "r²SCAN+rVV10 puts Cu's and Ag's filled d levels too high, so such a compound's gap is typically 0.6 to 1.1 eV too narrow, and can close."], "caution": "Some of these results are doubtful; see the notes after them.", "structure": {"cell": {"a": 5.802, "c": 11.782}, "sites": [["Cu", "2a", 0, 0, 0], ["Cd", "4d", 0, 0.5, 0.25], ["Ga", "2b", 0, 0, 0.5], ["Se", "8i", 0.2499, 0.2499, 0.3895]], "relaxed_in": "r²SCAN+rVV10", "starting_structure": "a calculated one from the Materials Project"}, "values": {"net_doping_per_cm3": [1e+18, 1e+19, 1e+20, 1e+21], "seebeck_coefficient_microvolt_per_K": {"300 K": [549, 355, 186, 78], "600 K": [576, 486, 296, 138], "900 K": [-200, 405, 358, 179]}, "seebeck_coefficient_with_scattering_by_density_of_states_microvolt_per_K": {"300 K": [447, 255, 101, 25], "600 K": [-495, 291, 193, 58], "900 K": [-293, -394, 116, 94]}, "seebeck_coefficient_by_axis_microvolt_per_K": {"a": {"300 K": [558, 363, 188, 80], "600 K": [570, 490, 300, 142], "900 K": [-210, 400, 363, 185]}, "c": {"300 K": [536, 344, 182, 75], "600 K": [586, 480, 291, 132], "900 K": [-181, 414, 349, 169]}}, "conductivity_over_relaxation_time_1e18_per_ohm_m_s": {"300 K": [0.025, 0.25, 2.3, 20], "600 K": [0.023, 0.21, 2.0, 18], "900 K": [0.19, 0.2, 1.7, 15]}, "conductivity_over_relaxation_time_by_axis_1e18_per_ohm_m_s": {"a": {"300 K": [0.022, 0.22, 2.1, 18], "600 K": [0.021, 0.19, 1.9, 17], "900 K": [0.19, 0.19, 1.6, 15]}, "c": {"300 K": [0.031, 0.3, 2.7, 22], "600 K": [0.026, 0.24, 2.3, 20], "900 K": [0.19, 0.22, 1.9, 16]}}, "undoped_seebeck_coefficient_microvolt_per_K": {"300 K": -793, "600 K": -387, "900 K": -256}, "undoped_seebeck_coefficient_with_scattering_by_density_of_states_microvolt_per_K": {"300 K": -901, "600 K": -421, "900 K": -258}, "undoped_seebeck_coefficient_by_axis_microvolt_per_K": {"a": {"300 K": -814, "600 K": -395, "900 K": -260}, "c": {"300 K": -751, "600 K": -369, "900 K": -246}}, "undoped_conductivity_over_relaxation_time_1e18_per_ohm_m_s": {"300 K": 3.3e-05, "600 K": 0.023, "900 K": 0.26}, "undoped_conductivity_over_relaxation_time_by_axis_1e18_per_ohm_m_s": {"a": {"300 K": 3.3e-05, "600 K": 0.023, "900 K": 0.27}, "c": {"300 K": 3.2e-05, "600 K": 0.023, "900 K": 0.26}}, "undoped_carriers_of_each_sign_per_cm3": {"300 K": 97000000000000.0, "600 K": 8e+16, "900 K": 1.1e+18}, "fermi_level_below_the_valence_band_top_eV": {"300 K": [-0.09, -0.03, 0.04, 0.17], "600 K": [-0.26, -0.14, -0.02, 0.15], "900 K": [-0.42, -0.29, -0.1, 0.1]}, "conductivity_mass_in_electron_masses": {"300 K": [1.1, 1.1, 1.2, 1.4], "600 K": [1.4, 1.4, 1.4, 1.6], "900 K": [1.6, 1.6, 1.7, 1.9]}, "seebeck_mass_in_electron_masses": {"300 K": [1.5, 1.6, 1.8, 2.7], "600 K": [2.2, 2.2, 2.3, 2.7], "900 K": [2.5, 2.5, 2.5, 2.7]}, "highest_power_factor_over_relaxation_time_1e10_W_per_m_K2_s": {"300 K": 12, "600 K": 34, "900 K": 49}, "doping_at_that_power_factor_per_cm3": {"300 K": 1e+21, "600 K": 1e+21, "900 K": 1e+21}, "seebeck_coefficient_at_that_power_factor_microvolt_per_K": {"300 K": 78, "600 K": 138, "900 K": 179}, "with_a_coefficient_of_at_least_100_microvolt_per_K": {"highest_power_factor_over_relaxation_time_1e10_W_per_m_K2_s": {"300 K": 11}, "doping_at_that_power_factor_per_cm3": {"300 K": 5e+20}, "seebeck_coefficient_at_that_power_factor_microvolt_per_K": {"300 K": 101}}, "gap_of_these_bands_eV": 0.56}, "ground_state": {"method": "r²SCAN+rVV10", "program": "dft", "energy_above_hull_meV_per_atom": 21, "magnetic_order": "none"}, "notes_on_the_results": {"notes": ["The undoped crystal's own electrons and holes change the coefficient by 10 μV/K or more up to 10¹⁸ per cm³ at 600 K and up to 10¹⁹ at 900 K, and the second set's often at heavier doping and lower temperature too. Those values, of which some even have their sign reversed, hang on the gap, and on giving electrons and holes the same relaxation time. r²SCAN usually makes a gap too narrow. HSE06 gives these bands a gap of 1.29 eV.", "The bands have a gap of 0.56 eV, against a gap of 0.59 eV without spin–orbit coupling.", "Within 0.3 eV of their top, the valence bands have maxima at Γ (one valley), at Γ (one valley, 0.05 eV lower) and at Γ (one valley, 0.18 eV lower).", "The highest power factor is sought among the dopings of 10¹⁷ to 10²¹ per cm³ that give the coefficient the carriers' own sign, and leave the Fermi level within 0.5 eV of the gap. At 300, 600 and 900 K it is still rising at one of those limits. At 300 K its coefficient is under 100 μV/K in size, so the carriers' own conduction of heat would leave a poor thermoelectric."]}, "run_times": {"this_property": ["r²SCAN single point, 2 runs (8 atoms): 9 s (75 k-points) and 17 s (200 k-points) on 4 vCPUs (AMD EPYC).", "r²SCAN single point with band energies, 2 runs (8 atoms, 147 k-points): 14 s (bands at 3 k-points) and 30 s (bands at 70 k-points) on 4 vCPUs (AMD EPYC).", "r²SCAN+SOC single point with band energies, 4 runs (8 atoms, 5×5×5 k-mesh): from 11 s (bands at 16 k-points) to 39 s (bands at 60 k-points) on 16 vCPUs (AMD EPYC), summing to 97 s.", "BoltzTraP2, band interpolation and Boltzmann transport (8 atoms, 10 bands, 107 irreducible k-points): 7 s on 4 vCPUs (AMD EPYC).", "BoltzTraP2, band interpolation and search for valleys (8 atoms, 10 bands, 107 irreducible k-points): 8 s on 4 vCPUs (AMD EPYC).", "Together these used 32 vCPU-minutes."]}}